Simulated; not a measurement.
{"formula": "CoPd", "space_group": "Cmcm", "property": "relaxed structure and formation energy", "method": {"name": "r²SCAN", "program": "dft", "known_error": "On magnetic metals in our tests, it missed measured formation enthalpies by 0.08 eV per atom and volumes by 2% on average. Its competing phases and elements may have used one too. Put on one zero, their energies agreed within 0.13 meV per atom in nine of ten, but about one magnetic run in fifty ended in another state."}, "notes": ["A learned potential took the relaxation's first steps, and DFT finished it. No distortion of lower symmetry was looked for, except any that an order of spins or orbitals brings, so the crystal may be unstable against one.", "The hull is built from a list of measured and predicted phases of these elements, in the same method. Most of those were relaxed by a learned potential and then loosely by DFT, which in a few left the potential's cell as it was.", "In our tests the cohesive energies of 22 transition metals missed by 0.4 eV per atom on average, and a compound carries its elements' errors in proportion.", "The states at the Fermi level are averaged over about 0.1 eV.", "The formation energy is relative to ferromagnetic fcc Co (lower in r²SCAN than its usual form) and fcc Pd (ferromagnetic in r²SCAN, unlike the real metal; the moments lower it by about 10 meV per atom).", "r²SCAN puts the magnetic metals Cr, Fe and Co too low in energy beside many of their compounds, so one that has been made can seem unstable, most of all where that element is among its competing phases. In our tests, the formation energies of CoSb, Co₂P, Zr₂Co, HfCo₂, FeGe, FeSi and Cr₃Si lay about 0.1 to 0.2 eV per atom above measured ones, but those of Pt's alloys with Cr or Fe (CrPt₃, FePt, FePt₃ and Fe₃Pt) lay about as far below.", "r²SCAN can give a metal moments that are too large, or that the real one lacks, and can choose the wrong order."], "values": {"formation_energy_eV_per_atom": 0.031, "energy_above_hull_meV_per_atom": 50, "cohesive_energy_eV_per_atom": 4.38, "band_gap_eV": 0.0, "states_at_fermi_level_per_eV_per_atom": 0.59, "unenhanced_sommerfeld_coefficient_mJ_per_K2_per_mol_of_atoms": 1.39, "density_g_per_cm3": 10.46, "volume_Å3_per_atom": 13.12, "magnetic_order": "ferromagnetic", "kind_of_order_is_decided_in_this_method": true, "net_moment_μB_per_formula_unit": 2.39, "dimensions_of_bonding": 3, "is_polar": false, "nearest_neighbours_Å": {"Co–Co": 2.37, "Co–Pd": 2.59}, "neighbours": {"Co": "4 Co (2 at 2.37 and 2 at 2.65 Å) and 7 Pd (1 at 2.59, 4 at 2.64 and 2 at 2.66 Å)", "Pd": "7 Co (1 at 2.59, 4 at 2.64 and 2 at 2.66 Å) and 6 Pd (2 at 2.65 and 4 at 2.86 Å)"}, "lowest_mixture_of_other_formulas": [{"formula": "CoPd2", "space_group": "I4/mmm", "share_of_atoms": 0.75, "formation_energy_eV_per_atom": -0.025, "structure_is_from": "Alexandria"}, {"formula": "Co", "share_of_atoms": 0.25}], "energy_above_that_mixture_meV_per_atom": 50}, "measured": ["Measured on Pd0.5Co0.5 (alloy): band gap 0 eV (metallic, no gap).", "Measured on PdCo (Fm-3m): saturation moment per atom 1.16 μB (extrapolated to 0 K and infinite field, magnetic induction).", "Measured on CoPd (phase not stated): saturation moment per atom 1.16 μB."], "structure": {"cell": {"a": 2.652, "b": 9.784, "c": 4.045}, "sites": [["Co", "4c", 0, 0.0635, 0.25], ["Pd", "4c", 0, 0.3282, 0.25]], "relaxed_in": "r²SCAN", "before_relaxation": {"source": "a calculated one from the Alexandria database", "space_group": "Cmcm", "cell": {"a": 2.674, "b": 9.871, "c": 4.066}, "sites": [["Co", "4c", 0, 0.0618, 0.25], ["Pd", "4c", 0, 0.3279, 0.25]]}}, "notes_on_the_results": {"notes": ["Another structure of this formula, one built by analogy with a form of CoPt, in space group P4/mmm, lies 28 meV per atom above the crystal."]}, "run_times": {"relaxation_and_ground_state": ["The learned potential PET-OMat, first guess at the structure, which DFT may not use (4 atoms): 8 s on 4 vCPUs (Intel Xeon).", "r²SCAN single point, 10 runs: from 6 s (4 atoms, 162 k-points, spin-polarised) to 15 s (8 atoms, 324 k-points, spin-polarised, light settings) on 4 vCPUs (AMD EPYC), summing to 1.8 min.", "r²SCAN single point, 5 runs (spin-polarised): from 7 s (8 atoms, 400 k-points, light settings) to 16 s (16 atoms, 200 k-points, light settings) on 16 vCPUs (AMD EPYC), summing to 60 s.", "r²SCAN relaxation, 5 runs (spin-polarised): from 8 s (4 atoms, 756 k-points, 6 steps) to 29 s (4 atoms, 4,160 k-points, 6 steps) on 16 vCPUs (AMD EPYC), summing to 77 s.", "r²SCAN single point (4 atoms, 648 k-points, spin-polarised, light settings): 24 s on 4 vCPUs (AMD EPYC).", "r²SCAN single point with band energies (4 atoms, 4,160 k-points, bands at 652 k-points, spin-polarised): 19 s on 16 vCPUs (AMD EPYC).", "Together these used 51 vCPU-minutes."]}}